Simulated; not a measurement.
{"material": "amorphous Sb₂₂Te₃₂Se₂₄S₂₂", "nominal_atomic_percent": {"S": 22.0, "Sb": 22.0, "Se": 24.0, "Te": 32.0}, "how_its_cells_were_made": "A learned potential (a NEP) cooled 6 melts of about 100 atoms (starting temperature 1200 K) at 0.7 K/ps, under 0.3 GPa, and another, PET-MAD, annealed them. VASP, in r²SCAN+rVV10 without spin, then relaxed each glass's atoms and volume at 0 K. The melts were cooled under a load, which was chosen to bring six trial glasses near their measured densities. So fast a quench leaves more disorder than a real glass has, and the composition may really crystallise or unmix.", "cell": "Number 4 of 6. One cell's values scatter about the glass's.", "atoms_in_the_cell": {"S": 22, "Sb": 22, "Se": 24, "Te": 32}, "structure": {"method": "A learned potential's quench, last relaxed in r²SCAN+rVV10 by our DFT code.", "cubic_cell_side_angstrom": 14.597, "positions_angstrom": {"S": [[11.75, 3.54, 9.18], [0.92, 1.26, 5.39], [6.22, 11.29, 11.33], [13.44, 11.29, 8.04], [2.6, 10.67, 9.77], [1.54, 13.97, 8.79], [6.14, 3.82, 5.52], [1.33, 2.05, 1.89], [11.55, 5.41, 6.29], [13.92, 1.28, 11.27], [13.9, 6.91, 1.6], [2.91, 1.46, 11.38], [0.22, 4.31, 7.51], [12.29, 10.63, 2.14], [2.06, 8.79, 3.17], [0.39, 13.02, 1.57], [4.0, 11.07, 1.84], [6.12, 8.81, 13.99], [12.52, 0.06, 8.17], [13.09, 9.23, 13.56], [1.11, 12.95, 12.27], [4.33, 2.11, 3.29]], "Sb": [[1.16, 0.86, 13.07], [2.8, 0.27, 2.75], [10.78, 5.7, 8.6], [14.01, 1.65, 3.43], [12.63, 3.26, 6.83], [14.2, 11.41, 3.46], [13.29, 13.64, 10.32], [6.09, 11.06, 0.52], [0.45, 9.49, 7.38], [1.63, 3.64, 5.62], [2.24, 11.96, 0.19], [14.17, 13.34, 6.81], [8.57, 4.43, 5.6], [6.17, 1.48, 4.83], [1.33, 1.83, 9.46], [12.29, 12.08, 0.11], [9.33, 12.67, 1.97], [0.24, 9.01, 0.77], [2.96, 13.04, 10.61], [5.22, 9.07, 11.71], [3.73, 7.82, 1.56], [0.84, 6.61, 3.53]], "Se": [[7.13, 7.87, 10.31], [6.37, 7.69, 6.55], [12.63, 13.12, 4.62], [9.55, 8.17, 5.62], [2.71, 7.16, 6.2], [2.86, 5.42, 2.2], [4.62, 0.62, 6.8], [8.58, 13.7, 9.48], [5.87, 1.71, 13.12], [10.93, 6.06, 14.21], [5.05, 12.34, 12.92], [9.82, 11.11, 14.47], [3.48, 14.29, 0.21], [8.24, 5.27, 8.07], [1.98, 11.19, 6.01], [11.28, 14.2, 12.04], [11.2, 14.29, 1.22], [4.78, 3.0, 0.22], [6.85, 5.79, 2.88], [2.27, 8.19, 13.95], [13.71, 4.14, 4.0], [7.28, 14.15, 1.35], [11.56, 4.07, 13.01], [9.42, 2.07, 6.4]], "Te": [[12.88, 8.07, 9.9], [0.93, 4.06, 13.72], [8.3, 7.64, 1.83], [3.9, 11.0, 7.72], [4.0, 5.3, 13.84], [2.14, 6.48, 10.53], [10.35, 1.24, 4.12], [4.71, 5.34, 11.1], [8.95, 3.13, 11.22], [10.3, 3.5, 2.55], [9.29, 12.64, 11.73], [8.19, 1.15, 14.07], [10.97, 10.16, 6.41], [7.06, 12.44, 6.97], [5.53, 12.21, 4.66], [13.06, 2.86, 14.59], [4.39, 6.98, 8.09], [9.43, 7.04, 12.4], [10.54, 7.44, 3.39], [7.55, 5.01, 12.69], [14.24, 9.84, 11.52], [8.58, 9.59, 9.01], [0.25, 4.54, 11.03], [6.37, 0.12, 10.29], [10.79, 10.07, 10.56], [3.68, 2.81, 7.69], [4.73, 8.47, 4.75], [7.09, 2.58, 9.26], [7.69, 3.63, 1.64], [6.98, 10.0, 3.5], [13.52, 8.61, 5.17], [9.55, 12.54, 5.83]]}}, "density": {"method": "The volume that VASP's r²SCAN+rVV10 gave after the learned potential's quench.", "known_error": "It was about 4% under the measured density in 32 chalcogenide glasses and films.", "g_per_cm3": 5.0}, "thermal_conductivity": {"method": "Calculated by the harmonic theory of Allen and Feldman, in r²SCAN+rVV10 without spin, by our plane-wave PAW DFT code. That relaxed the cell's atoms again at its volume, to 0.003 eV/Å, and found its force constants by perturbation theory, at 300 eV and Γ. They were interpolated to 4×4×4 wavevectors. The long-ranged forces of the Born charges are left out in this cell, where the filled and empty levels at that k-point, which may be a defect's, lie within 0.5 eV, and the levels there are smeared by 0.05 eV. A mode's diffusivity sums its couplings to the others by the heat flux, and we gave that sum's delta function a Gaussian's standard deviation of 0.33 meV, which is four spacings of the lower half of the modes. The modes have Bose–Einstein statistics, and the structure is frozen at every temperature. Anharmonicity, the long free paths of sound waves, any electrons' heat and a film's interfaces are left out.", "known_error": "It usually reads low, and it failed its check on changes. For about 35 chalcogenide glasses and films at room temperature, it gave a median of about 0.75 of the measured value, and 0.6 to 1.15 for eight in ten. Most bulk selenides read about 0.7, as did Ge₂Sb₂Te₅, the best-measured film, while one laboratory's films and two Te-rich glasses mostly read high. It followed the changes among bulk Ge–Ga–Se glasses, but among like tellurides it did worse than assuming none. Other temperatures are unchecked, and many such glasses soften or crystallise below 600 K.", "at_300_k_w_per_m_k": 0.146, "along_x_y_and_z_at_300_k_w_per_m_k": [0.154, 0.125, 0.16], "by_temperature_w_per_m_k": {"100 K": 0.135, "150 K": 0.142, "200 K": 0.144, "250 K": 0.146, "300 K": 0.146, "400 K": 0.147, "500 K": 0.148, "600 K": 0.148}}, "run_times": ["r²SCAN+rVV10 relaxation, perturbation theory and Allen–Feldman sums in our DFT code (100 atoms): 893 s on 16 vCPUs (AMD EPYC)."]}